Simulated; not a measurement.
{"formula": "Ba12SrPd7", "space_group": "R-3", "property": "plasma frequency and Fermi velocity", "method": {"name": "r²SCAN", "program": "The DFT code and BoltzTraP2 26.3.1", "known_error": "In our tests on 28 metals, its plasma frequencies missed the measured ones by 13% in the median and were mostly too high, most of all in the magnets Fe and FeSn, at 1.7 and 2.6 times the measured."}, "notes": ["BoltzTraP2 interpolated the bands from 7790 irreducible k-points. The sums over the Fermi surface are at 300 K, without spin–orbit coupling. The plasma frequency is Drude's, unscreened. All electrons are taken to have one mean free path λ, which isn't calculated. Correlations that make electrons heavier are left out."], "values": {"plasma_frequency_eV": 1.24, "rms_fermi_velocity_1e5_m_per_s": 2.58, "resistivity_times_mean_free_path_1e-16_ohm_m2": 92.5, "lowest_plasma_frequency_eV": 1.12, "highest_plasma_frequency_eV": 1.29, "resistivity_times_mean_free_path_along_best_axis_1e-16_ohm_m2": 86.0, "resistivity_times_mean_free_path_along_worst_axis_1e-16_ohm_m2": 109}, "structure": {"cell": {"a": 16.459, "c": 11.196}, "sites": [["Ba", "18f", 0.0295, 0.4425, 0.6618], ["Ba", "18f", 0.0484, 0.8792, 0.3259], ["Sr", "3a", 0, 0, 0], ["Pd", "3b", 0, 0, 0.5], ["Pd", "18f", 0.0497, 0.8681, 0.834]], "relaxed_in": "r²SCAN", "starting_structure": "a calculated one from the Alexandria database"}, "ground_state": {"method": "r²SCAN", "program": "dft", "energy_above_hull_meV_per_atom": 28, "magnetic_order": "none"}, "notes_on_the_results": {"notes": ["The plasma frequency is 1.29 eV in the ab plane and 1.12 along c, with a root mean square of 1.24. On their own k-mesh, these sums have 0.38 states per eV and atom at the Fermi level.", "The resistivity times λ is 86.0 × 10⁻¹⁶ Ω m² in the ab plane and 109 along c, with a harmonic mean of 92.5."]}, "run_times": {"this_property": ["r²SCAN single point with band energies, 25 runs (20 atoms, 4×4×4 k-mesh): from 27 s (bands at 44 k-points) to 7.6 min (bands at 803 k-points) on 16 vCPUs, summing to 81 min.", "BoltzTraP2, band interpolation and Boltzmann transport, 6 runs (20 atoms, 9 bands): from 2 s (23 irreducible k-points) to 38 s (2,410 irreducible k-points) on 4 vCPUs (AMD EPYC), summing to 54 s.", "BoltzTraP2, band interpolation and Boltzmann transport (20 atoms, 9 bands, 7,790 irreducible k-points): 3.3 min on 32 vCPUs (Intel Xeon).", "Together these used 23 vCPU-hours."]}}